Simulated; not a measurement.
{"formula": "Ba2SiSe4", "space_group": "P2_1/m", "property": "Seebeck coefficient against doping and temperature", "of": {"carriers": "electrons"}, "method": {"name": "Boltzmann equation at a constant relaxation time, on HSE06's bands with spin–orbit coupling, as our own script fitted them to its levels and r²SCAN's", "program": "The DFT code and BoltzTraP2 26.3.1", "known_error": "In our only tests with gaps over 1 eV in r²SCAN, on three oxides and TiCoSb, whose gaps reach 2.2 eV, it fell short of all 14 measured coefficients, typically by a third. Our checks add no k-points between the lines that a note describes, so a value can occasionally be off by several times what they show, above all where many bands cross near an edge, as in a supercell."}, "notes": ["Each mass is that of one parabolic band with as many electrons and the same conductivity or Seebeck coefficient.", "The values without an axis are for grains of all orientations side by side. In so low a symmetry the axes are the conductivity's principal ones, which are found anew at each doping and temperature.", "While one sign of carrier conducts, the coefficient depends on how the relaxation time changes with energy, and not on its length. The second set of values has scattering in proportion to the density of states, which in doped crystals missed measurements by more, nearly always falling short, and sometimes had the wrong sign.", "The highest power factor is sought among the dopings of 10¹⁷ to 10²¹ per cm³ that give the coefficient the carriers' own sign, and leave the Fermi level within 0.5 eV of the gap.", "Doping only moves the Fermi level in the static crystal's bands, which is crude at 10²¹ per cm³. Phonon drag and polarons are left out, and whether the crystal can be so doped or so heated isn't calculated.", "The remaining notes are on the crystal's structure and ground state.", "The gap in r²SCAN+rVV10 is typically 20 to 30% too narrow, by our tests."], "caution": "The crystal's structure or ground state is in some doubt; see the notes after the results.", "values": {"net_doping_per_cm3": [1e+18, 1e+19, 1e+20, 1e+21], "seebeck_coefficient_microvolt_per_K": {"300 K": [-542, -345, -158, -43], "600 K": [-626, -428, -234, -84], "900 K": [-680, -482, -287, -118]}, "seebeck_coefficient_with_scattering_by_density_of_states_microvolt_per_K": {"300 K": [-506, -310, -128, 11], "600 K": [-578, -380, -184, -19], "900 K": [-622, -424, -227, -55]}, "seebeck_coefficient_by_axis_microvolt_per_K": {"best conducting": {"300 K": [-538, -341, -154, -39], "600 K": [-617, -419, -225, -75], "900 K": [-671, -473, -278, -113]}, "second": {"300 K": [-540, -343, -155, -31], "600 K": [-620, -422, -229, -75], "900 K": [-671, -473, -278, -108]}, "third": {"300 K": [-570, -372, -183, -72], "600 K": [-670, -472, -278, -117], "900 K": [-727, -529, -332, -147]}}, "conductivity_over_relaxation_time_1e18_per_ohm_m_s": {"300 K": [0.042, 0.42, 4.1, 28], "600 K": [0.037, 0.37, 3.5, 25], "900 K": [0.031, 0.3, 3.0, 23]}, "conductivity_over_relaxation_time_by_axis_1e18_per_ohm_m_s": {"best conducting": {"300 K": [0.059, 0.58, 5.6, 35], "600 K": [0.049, 0.48, 4.6, 31], "900 K": [0.039, 0.39, 3.7, 27]}, "second": {"300 K": [0.055, 0.55, 5.3, 31], "600 K": [0.047, 0.47, 4.5, 29], "900 K": [0.038, 0.38, 3.6, 27]}, "third": {"300 K": [0.013, 0.13, 1.4, 16], "600 K": [0.015, 0.15, 1.5, 16], "900 K": [0.015, 0.15, 1.5, 15]}}, "fermi_level_above_the_conduction_band_bottom_eV": {"300 K": [-0.1, -0.04, 0.04, 0.21], "600 K": [-0.26, -0.14, -0.01, 0.19], "900 K": [-0.44, -0.26, -0.07, 0.17]}, "conductivity_mass_in_electron_masses": {"300 K": [0.67, 0.67, 0.69, 1.0], "600 K": [0.77, 0.77, 0.8, 1.1], "900 K": [0.92, 0.92, 0.95, 1.2]}, "seebeck_mass_in_electron_masses": {"300 K": [1.5, 1.5, 1.4, 1.4], "600 K": [1.4, 1.4, 1.4, 1.5], "900 K": [1.4, 1.4, 1.4, 1.5]}, "highest_power_factor_over_relaxation_time_1e10_W_per_m_K2_s": {"300 K": 10, "600 K": 22, "900 K": 35}, "doping_at_that_power_factor_per_cm3": {"300 K": 1e+20, "600 K": 3e+20, "900 K": 5e+20}, "seebeck_coefficient_at_that_power_factor_microvolt_per_K": {"300 K": -152, "600 K": -158, "900 K": -163}, "gap_of_these_bands_eV": 3.19}, "structure": {"cell": {"a": 6.878, "b": 7.03, "c": 9.194, "beta": 109.24}, "sites": [["Ba", "2e", 0.2088, 0.25, 0.0415], ["Ba", "2e", 0.2956, 0.25, 0.5813], ["Si", "2e", 0.8007, 0.25, 0.2148], ["Se", "2e", 0.589, 0.25, 0.3595], ["Se", "2e", 0.6444, 0.25, 0.9534], ["Se", "4f", 0.0112, 0.5052, 0.277]], "relaxed_in": "r²SCAN+rVV10", "starting_structure": "a calculated one from the Materials Project"}, "ground_state": {"method": "r²SCAN+rVV10", "program": "dft", "energy_above_hull_meV_per_atom": 0, "magnetic_order": "none"}, "notes_on_the_results": {"notes": ["The bands are r²SCAN's, corrected by a fit to HSE06's own levels at 36 k-points. Near the edges the fit misses a point that is left out of it by about 5 meV, on average.", "The bands have a gap of 3.19 eV, against a gap of 2.75 eV in r²SCAN with spin–orbit coupling.", "Within 0.3 eV of their bottom, the conduction bands have minima at the zone-boundary point k = (0.5, 0, 0) (one valley), at Γ (one valley), at a point near k = (0.32, 0, 0.06) (2 valleys, 0.15 eV higher) and at a point near k = (0.5, 0.35, 0) (2 valleys, 0.18 eV higher). Here k is in the reciprocal axes of the conventional cell. Valleys with a barrier of under 15 meV between them count as one. Where two bands cross, the interpolation can make the crossing look like a valley.", "The sums count the calculated bands' states within 1.2 eV of the band edges, with BoltzTraP2's limit on the Fermi function's argument (fd._FD_XMAX) set to 60. For the second set, our script finds the mean squared velocity at each energy in bins of 0.005 meV, on up to eight randomly shifted k-meshes.", "BoltzTraP2 interpolated the bands from 749 k-points that symmetry leaves distinct, and misses further points near the edges by about 1 meV. The crystal's lattice planes lie up to 8.7 Å apart, so each k-point near a band edge was put on a line of 12 across the zone, at right angles to those planes. As a check, the sums were repeated with lines of half as many, and with a Fourier series that is smoother from one line to the next, each time with other random shifts. That changes the given tables of Seebeck coefficients and conductivities by 5% or less, with a coefficient's size taken as at least 86 μV/K and at most 500.", "The remaining notes are on the crystal's structure and ground state.", "Learned potentials relaxed some other structures of this formula and put them higher, and DFT didn't calculate them, so one may still be lower."]}, "run_times": {"this_property": ["r²SCAN single point, 2 runs (14 atoms): 5 s (24 k-points) and 21 s (96 k-points) on 4 vCPUs.", "r²SCAN single point with band energies, 3 runs (14 atoms, 24 k-points): from 14 s (bands at 11 k-points) to 31 s (bands at 75 k-points) on 4 vCPUs (Intel Xeon), summing to 71 s.", "r²SCAN+SOC single point with band energies, 14 runs (14 atoms, 24 k-points): from 18 s (bands at 6 k-points) to 2.2 min (bands at 76 k-points) on 16 vCPUs, summing to 17 min.", "Gaussian-process model of a hybrid's correction to the bands, 3 runs: 2 to 3 s each on 4 vCPUs (AMD EPYC), summing to 7 s.", "HSE06+SOC single point with band energies, 4 runs (14 atoms, 12 k-points, light settings): from 1.8 min (bands at 6 k-points) to 2.2 min (bands at 9 k-points) on 32 vCPUs (AMD EPYC), summing to 8.0 min.", "BoltzTraP2, band interpolation and Boltzmann transport, 3 runs (14 atoms, 15 bands): from 19 s (749 irreducible k-points) to 20 s (602 irreducible k-points) on 4 vCPUs (AMD EPYC), summing to 58 s.", "BoltzTraP2, band interpolation and search for valleys (14 atoms, 15 bands, 300 irreducible k-points): 3 s on 4 vCPUs (AMD EPYC).", "Together these used 9.0 vCPU-hours."]}}